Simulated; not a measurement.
{"formula": "FrNiGaF6", "space_group": "Imma", "property": "effective masses", "method": {"name": "r²SCAN+U without spin–orbit coupling or phonons, as the bare bands' conductivity masses, averaged over each edge's carriers at 300 K", "program": "The DFT code and BoltzTraP2 26.3.1"}, "notes": ["A carrier's mass is the harmonic mean over directions.", "The distance to the next band is the least at one k-point, among the states within 0.1 eV of the edge.", "Spin–orbit coupling on its heavy atoms can change the masses markedly.", "The moments are held in their order, which a real crystal may have lost at 300 K. Another order, even of nearly the same energy, can halve or double a heavy mass.", "Values are capped at 50 mₑ. A heavier mass is only rough, and the interpolation's noise can make it far too light.", "These masses can depend strongly on the U, and with the same U two codes differed by a quarter in one of our tests. Real carriers in such a crystal may hop as small polarons, which are left out.", "The remaining notes are on the crystal's structure and ground state.", "Nearly all the compounds of Fr from which the hull is built are copies of like elements' compounds, so a missing competing phase is likelier than usual.", "In our tests on five chlorides and bromides, the gap in r²SCAN with a U was up to 1.5 eV too narrow. We have tested no fluoride, whose gap may be several eV too narrow.", "r²SCAN+U can choose the wrong magnetic order, or give one to a crystal that really has none."], "caution": "Some of these results are doubtful; see the notes after them.", "values": {"electron_mass_mₑ": 0.54, "electron_masses_by_direction_mₑ": {"along b": 0.5, "along c": 0.53, "along a": 0.6}, "electron_density_of_states_mass_mₑ": 0.52, "effective_density_of_conduction_states_at_300_K_per_cm3": 9.5e+18, "conduction_bottom_at": "Γ", "distance_to_the_next_conduction_band_of_its_spin_eV": 0.22, "hole_mass_mₑ": 5.2, "hole_masses_by_direction_mₑ": {"along a": 1.8, "along c": "over 50", "along b": "over 50"}, "hole_density_of_states_mass_mₑ": 11, "effective_density_of_valence_states_at_300_K_per_cm3": 8.8e+20, "valence_top_at": "Γ", "distance_to_the_next_valence_band_of_its_spin_eV": 0.09}, "structure": {"cell": {"a": 7.288, "b": 7.301, "c": 10.297}, "sites": [["Fr", "4e", 0, 0.25, 0.6225], ["Ni", "4c", 0.25, 0.25, 0.25], ["Ga", "4a", 0, 0, 0], ["F", "4e", 0, 0.25, 0.3239], ["F", "4e", 0, 0.25, 0.9399], ["F", "16j", 0.1839, 0.05, 0.1221]], "relaxed_in": "r²SCAN+U (U = 2.4 eV on Ni)", "starting_structure": "a guess, made by putting other elements into another crystal's structure, with its cell estimated from like compounds, by learned potentials and a fit to DFT's volumes"}, "ground_state": {"method": "r²SCAN+U", "program": "dft", "energy_above_hull_meV_per_atom": 0, "magnetic_order": "antiferromagnetic"}, "notes_on_the_results": {"notes": ["Holes, whose edge lies at Γ: 1.78 mₑ along a, 71 along c and 130 along b, with a harmonic mean of 5.15. Their density-of-states mass, with all bands and valleys, is 10.7 mₑ. At the edge's own wavevector, the next band of its spin lies 0.13 eV lower. Among the states within 0.1 eV of the edge, that vertical distance falls to about 0.09 eV."], "on_the_method": {"known_error": "We have no test on magnets or on bands as narrow as its holes', whose masses depend strongly on the functional and the U, and whose real carriers often hop as small polarons."}}, "run_times": {"this_property": ["r²SCAN+U single point with band energies, 6 runs (18 atoms, 5×5×5 k-mesh, spin-polarised): from 35 s (bands at 5 k-points) to 2.6 min (bands at 320 k-points) on 16 vCPUs, summing to 8.7 min.", "BoltzTraP2, band interpolation and Boltzmann transport (18 atoms, 10 bands, 588 irreducible k-points): 25 s on 4 vCPUs (AMD EPYC).", "Together these used 2.3 vCPU-hours."]}}